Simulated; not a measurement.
{"formula": "RbCa(CO3)F", "space_group": "P-6m2", "property": "spin–orbit splittings at the band edges", "method": {"name": "r²SCAN with spin–orbit coupling", "program": "dft", "known_error": "In our tests on 11 semiconductors with no atom heavier than tellurium, r²SCAN's split-off energies were typically 5% under the measured ones (in Carrier and Wei, arXiv:cond-mat/0403409), while its gaps are usually too narrow, and its spin splittings have had only one test against measurement (Sakano et al., arXiv:1205.3005)."}, "notes": ["The bands, and so the gap, were made self-consistent with spin–orbit coupling, with no atom moved.", "The remaining notes are on the crystal's structure and ground state.", "The gap in r²SCAN is typically 20 to 30% too narrow, by our tests."], "values": {"r²SCAN_gap_without_the_coupling_eV": 4.97, "r²SCAN_gap_with_the_coupling_eV": 4.97, "valence_top_at": "A", "conduction_bottom_at": "Γ", "valence_spin_splitting_meV": 0, "valence_spin_splitting_coefficient_α_eV_Å": "under 0.05", "conduction_spin_splitting_meV": 0, "conduction_spin_splitting_coefficient_α_eV_Å": "under 0.05"}, "structure": {"cell": {"a": 5.136, "c": 4.582}, "sites": [["Rb", "1a", 0, 0, 0], ["Ca", "1d", "1/3", "2/3", 0.5], ["C", "1f", "2/3", "1/3", 0.5], ["O", "3k", 0.811, 0.189, 0.5], ["F", "1c", "1/3", "2/3", 0]], "relaxed_in": "r²SCAN", "starting_structure": "a calculated one from the Alexandria database"}, "ground_state": {"method": "r²SCAN", "program": "dft", "energy_above_hull_meV_per_atom": 22, "magnetic_order": "none"}, "notes_on_the_results": {"notes": ["Without the coupling, neither edge is a threefold level that lies clear of the other bands, so no split-off energy is given.", "Spins at the valence edge: the band's two branches lie within 1 meV of each other. Near A they have no splitting that is linear in k, or one with a coefficient under 0.05 eV Å.", "Spins at the conduction edge: the band's two branches lie within 1 meV of each other. Near Γ they have no splitting that is linear in k, or one with a coefficient under 0.05 eV Å.", "The remaining notes are on the crystal's structure and ground state.", "The crystal lies 22 meV per atom above another structure of this formula, a measured one (COD 4107200) in space group P-62m."]}, "run_times": {"this_property": ["r²SCAN+SOC single point with band energies (7 atoms, 5×5×5 k-mesh, with a search for the band edges over many further k-points): 9 s on 16 vCPUs (Intel Xeon)."]}}